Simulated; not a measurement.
{"formula": "EuGa4", "space_group": "I4/mmm", "property": "magnetic moments under pressure", "method": {"name": "r²SCAN, from cells of slightly less and more volume with the shape and atoms relaxed, at 0 K", "program": "dft", "known_error": "In our tests of r²SCAN on three strongly magnetic metals, the net moment's fall with pressure was within 12% of the measured one in two of them, but three times too small in YFe₂, and in 29 crystals whose d ln m/d ln V was 1 or more, another meta-GGA found no magnetic order in half, and typically differed by a factor of two in the rest."}, "notes": ["The remaining notes are on the crystal's structure and ground state.", "r²SCAN puts Eu's filled 4f levels too high, which narrows the gap of a compound of divalent Eu or closes it, and its volume can be 5% too small.", "r²SCAN can choose the wrong magnetic order in a metal."], "caution": "Some of these results are doubtful; see the notes after them.", "structure": {"cell": {"a": 4.377, "c": 10.53}, "sites": [["Eu", "2a", 0, 0, 0], ["Ga", "4d", 0, 0.5, 0.25], ["Ga", "4e", 0, 0, 0.383]], "relaxed_in": "r²SCAN", "starting_structure": "a measured one from the Crystallography Open Database"}, "values": {"log_moment_slope_with_log_volume": 0.0, "hydrostatic_bulk_modulus_GPa": 61.9}, "ground_state": {"method": "r²SCAN", "program": "dft", "energy_above_hull_meV_per_atom": 0, "magnetic_order": "ferromagnetic", "kind_of_order_is_decided_in_this_method": false}, "notes_on_the_results": {"notes": ["With 2% less and more volume (steps of 0.02 in ln V), and the shape and atoms relaxed, in the same magnetic order, the pressure changes by +1.29 and −1.18 GPa, which is a bulk modulus of 61.9 GPa. Each 1% of volume changes a by 0.38% and c by 0.25%.", "The integral of the spin density's size, which is 1.43 μB per atom, changes by +0.01% when squeezed and by 0.00% when stretched, so d ln m/d ln V is 0.00. The net moment changes by −0.004 and +0.004 μB per formula unit.", "Its elastic constants didn't settle whether the structure is mechanically stable, and these results are for it with its symmetry kept.", "The remaining notes are on the crystal's structure and ground state.", "Learned potentials relaxed some other structures of this formula and put them higher, and DFT didn't calculate them, so one may still be lower.", "The magnetic order is undecided, since the lowest states are too close to rank with confidence."]}, "run_times": {"this_property": ["r²SCAN relaxation in a fixed cell, 7 runs (5 atoms, 864 k-points, spin-polarised): from 10 s (2 steps) to 21 s (3 steps) on 16 vCPUs (AMD EPYC), summing to 1.7 min."]}}